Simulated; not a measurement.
{"formula": "SrTaO2N", "space_group": "Ima2", "property": "refractive index and optical absorption", "method": {"name": "r²SCAN by independent particles, moved to HSE06's gap, without excitons, local fields, phonons or spin–orbit coupling", "program": "dft", "known_error": "In our tests on 54 crystals with direct gaps over 1.2 eV, it missed the refractive index measured below the gap by 3% on average, while Abbe numbers were about a quarter too high, and absorption near the edge was often only half the measured."}, "notes": ["The onsets share the error of HSE06's gap. In our tests on 150 semiconductors to which it gave 1 to 4 eV, HSE06 missed the measured gap by 0.3 eV on average, and was up to about 1 eV too narrow in ionic ones.", "Coordinates of k are in the reciprocal axes of the conventional cell.", "The remaining notes are on the crystal's structure and ground state.", "The gap in r²SCAN is typically 20 to 30% too narrow, by our tests.", "With spin–orbit coupling a gap in r²SCAN is usually too narrow, so it needn't be nearer the real one than the gap without."], "caution": "Some of these results are doubtful; see the notes after them.", "structure": {"cell": {"a": 5.714, "b": 5.743, "c": 7.978}, "sites": [["Sr", "4b", 0.25, 0.2473, 0], ["Ta", "4b", 0.25, 0.7335, 0.2466], ["O", "4a", 0, 0, 0.2096], ["O", "4b", 0.25, 0.6975, 0.9895], ["N", "4a", 0, 0, 0.7644]], "relaxed_in": "r²SCAN", "starting_structure": "a calculated one from the Alexandria database"}, "values": {"refractive_index_at_long_wavelengths": 2.49, "electronic_permittivity": 6.25, "refractive_index_at_589_nm": 2.79, "refractive_index_at_589_nm_by_polarisation": {"along a": 3.32, "along b": 2.7, "along c": 2.35}, "birefringence_at_long_wavelengths": 0.52, "birefringence_at_589_nm": 0.973, "abbe_number": null, "onset_of_direct_absorption_at_1_per_μm_eV": 1.85, "onset_above_band_gap_eV": 0.01, "onset_of_direct_absorption_at_10_per_μm_eV": 2.99, "direct_absorption_at_589_nm_per_μm": 6.5, "efficiency_of_an_ideal_solar_cell_0.5_μm_thick_by_direct_absorption_percent": 25.6}, "ground_state": {"method": "r²SCAN", "program": "dft", "energy_above_hull_meV_per_atom": 0, "magnetic_order": "none"}, "notes_on_the_results": {"notes": ["Every transition is moved up by 0.56 eV, which makes the least direct gap 1.85 eV, as in HSE06. That is also its band gap.", "The transition across r²SCAN's least direct gap, at a point near k = (0, 0, 0.14), is allowed: its Kane energy 2|p|²/m is 1.56 eV, as a mean over polarisations (4.7 along a, 0.00 along b and 0.00 along c).", "Some polarisation reaches 1 per μm at 1.85 eV, and at 3.06 eV all of them do, a spread of 1.21 eV. By axis, it is first reached at 1.85 eV along a, 2.27 eV along b and 3.06 eV along c.", "Up to 9 eV, the mean ε₂, smoothed by 0.1 eV, has peaks of 2.0 at 2.2 eV, 5.4 at 5.1 eV, 5.1 at 6.7 eV and 5.3 at 9.0 eV.", "Light of 589 nm lies above the direct gap, so the index there is the real part of a complex one, which we haven't tested and which can change fast with the wavelength. The mean index doesn't rise from 656 nm to 486, where it is 2.89 and 2.65, so it has no Abbe number.", "The mean indices, the absorption, its onsets and the efficiency are from n and k averaged over the three principal polarisations, whose permittivities are the eigenvalues of the complex tensor. The electronic permittivity is the mean of those eigenvalues in the static limit, and so needn't be the mean index squared. At 589 nm the three polarisations have indices of 2.35, 2.70 and 3.32, and coefficients 4πk/λ of 0.30, 0.37 and 19 per μm. Where the polarisations differ much, a real film or powder can be far from their mean, depending on its grains' size and orientation.", "Sunlight (AM1.5G) offers 18.3 mA/cm² above the band gap of 1.85 eV, of which a film 500 nm thick on a mirror, with no reflection at its front, absorbs 18.0. With only the radiative loss of a perfect absorber with that gap, a film's efficiency would be 25.6%.", "Spin–orbit coupling, which is left out, narrows the least direct gap by 0.09 eV, and may move the onsets by as much."]}, "run_times": {"this_property": ["HSE06 single point with band energies (10 atoms, 5×5×5 k-mesh, bands at 8 k-points): 37 s on 16 vCPUs (Intel Xeon).", "r²SCAN single point with independent-particle optics (10 atoms, 5×5×5 k-mesh, 90 bands, k·p interpolation between the k-points): 58 s on 4 vCPUs (Intel Xeon).", "r²SCAN single point with independent-particle optics (10 atoms, 5×5×5 k-mesh, 1 k-point for the optics, 34 empty bands): 24 s on 4 vCPUs (Intel Xeon).", "Together these used 15 vCPU-minutes."]}}